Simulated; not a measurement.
{"formula": "Y3CoGa3Sn2", "space_group": "P-62m", "property": "plasma frequency and Fermi velocity", "method": {"name": "r²SCAN", "program": "The DFT code and BoltzTraP2 26.3.1", "known_error": "In our tests on 28 metals, its plasma frequencies missed the measured ones by 13% in the median and were mostly too high, most of all in the magnets Fe and FeSn, at 1.7 and 2.6 times the measured."}, "notes": ["BoltzTraP2 interpolated the bands from 108 irreducible k-points. The sums over the Fermi surface are at 300 K, without spin–orbit coupling. The plasma frequency is Drude's, unscreened. All electrons are taken to have one mean free path λ, which isn't calculated. Correlations that make electrons heavier are left out.", "These are the figures of the magnetic order that is given, and can change much with that order.", "The remaining notes are on the crystal's structure and ground state.", "r²SCAN puts the magnetic metals Cr, Fe and Co too low in energy beside many of their compounds, so one that has been made can seem unstable, most of all where that element is among its competing phases.", "r²SCAN can give a metal moments that are too large, or that the real one lacks, and can choose the wrong order."], "values": {"plasma_frequency_eV": 2.9, "rms_fermi_velocity_1e5_m_per_s": 4.49, "resistivity_times_mean_free_path_1e-16_ohm_m2": 28.1, "lowest_plasma_frequency_eV": 2.86, "highest_plasma_frequency_eV": 2.97, "resistivity_times_mean_free_path_along_best_axis_1e-16_ohm_m2": 25.4, "resistivity_times_mean_free_path_along_worst_axis_1e-16_ohm_m2": 29.7, "spin_polarisation_of_current_percent": 42}, "structure": {"cell": {"a": 7.248, "c": 4.253}, "sites": [["Y", "3f", 0.3755, 0, 0], ["Co", "1a", 0, 0, 0], ["Ga", "3g", 0.784, 0, 0.5], ["Sn", "2d", "1/3", "2/3", 0.5]], "relaxed_in": "r²SCAN", "starting_structure": "a calculated one from the Alexandria database"}, "ground_state": {"method": "r²SCAN", "program": "dft", "energy_above_hull_meV_per_atom": 63, "magnetic_order": "ferromagnetic"}, "notes_on_the_results": {"notes": ["The plasma frequency is 2.86 eV in the ab plane and 2.97 along c, with a root mean square of 2.90.", "The resistivity times λ is 29.7 × 10⁻¹⁶ Ω m² in the ab plane and 25.4 along c, with a harmonic mean of 28.1.", "The mean plasma frequency is 2.44 eV for the majority spin and 1.56 eV for the minority spin, which add in squares. In these sums the two spins have 0.25 and 0.09 states per eV and atom, with root-mean-square velocities of 4.41 and 4.69 × 10⁵ m/s. With one relaxation time, the current's spin polarisation is 42%, in favour of the majority spin."]}, "run_times": {"this_property": ["r²SCAN single point with band energies, 3 runs (9 atoms, 576 k-points, spin-polarised): from 22 s (bands at 48 k-points) to 47 s (bands at 320 k-points) on 16 vCPUs (AMD EPYC), summing to 96 s.", "BoltzTraP2, band interpolation and Boltzmann transport, 2 runs (9 atoms, 12 bands): 8 s (48 irreducible k-points) and 10 s (108 irreducible k-points) on 4 vCPUs (AMD EPYC).", "Together these used 27 vCPU-minutes."]}}